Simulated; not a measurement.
{"formula": "RbMgNpTe3", "space_group": "Cmcm", "property": "refractive index and optical absorption", "method": {"name": "r²SCAN+rVV10 by independent particles, moved to HSE06's gap, without excitons, local fields, phonons or spin–orbit coupling", "program": "dft", "known_error": "We have no test on magnets, and in our tests on 54 other crystals with direct gaps over 1.2 eV, it missed the refractive index measured below the gap by 3% on average."}, "notes": ["In a magnet one shift for all transitions is crude, and those within an ion's own shell, which colour many such crystals, are missing. With Np, spin–orbit coupling could lower the edge by anything from almost nothing to about 1.2 eV, and no value from this spectrum is corrected for that. If p, d or f levels of Np and Te form a band edge, spin–orbit coupling mixes them, which can brighten a weak or forbidden transition, though not one that parity forbids, and can shrink the spread between polarisations. r²SCAN+rVV10 misplaces the f levels of Np, so the transitions from or to them are unreliable.", "Spin–orbit coupling, which is left out, splits a partly filled f shell, and may change the gap and this spectrum markedly.", "The onsets share the error of HSE06's gap. We have no test on such magnets, and in our tests on four magnetic dioxides of actinides HSE06 missed the measured gap by 0.3 eV on average.", "Coordinates of k are in the reciprocal axes of the conventional cell.", "The remaining notes are on the crystal's structure and ground state.", "A partly filled 5f shell has several states in r²SCAN, and a calculation can end in one that is up to 0.1 eV per atom above the lowest, with another gap and another ranking of the magnetic orders.", "The ground state's moments on neptunium are the spins alone, without the orbital moments that spin–orbit coupling brings. The real moments on neptunium, and their order, may be quite different, or they may vanish.", "With moments on an open 5f shell, the gap in r²SCAN+rVV10 was typically one to two thirds of HSE06's in our tests, both without spin–orbit coupling, which may narrow them.", "With spin–orbit coupling a gap in r²SCAN+rVV10 is usually too narrow, so it needn't be nearer the real one than the gap without.", "r²SCAN+rVV10 can choose the wrong magnetic order, or give one to a crystal that really has none."], "caution": "The crystal's structure or ground state is in some doubt; see the notes after the results.", "structure": {"cell": {"a": 4.599, "b": 15.884, "c": 12.049}, "sites": [["Rb", "4c", 0, 0.2528, 0.25], ["Mg", "4c", 0, 0.5372, 0.25], ["Np", "4a", 0, 0, 0], ["Te", "4c", 0, 0.9324, 0.25], ["Te", "8f", 0, 0.3692, 0.5576]], "relaxed_in": "r²SCAN+rVV10", "starting_structure": "a calculated one from the Open Quantum Materials Database"}, "values": {"refractive_index_at_long_wavelengths": 2.44, "electronic_permittivity": 5.95, "refractive_index_at_589_nm": 2.83, "refractive_index_at_589_nm_by_polarisation": {"along a": 3.31, "along b": 2.47, "along c": 2.7}, "birefringence_at_long_wavelengths": 0.278, "birefringence_at_589_nm": 0.835, "abbe_number": null, "onset_of_direct_absorption_at_1_per_μm_eV": 1.9, "onset_above_band_gap_eV": 0.2, "onset_of_direct_absorption_at_10_per_μm_eV": 2.48, "direct_absorption_at_589_nm_per_μm": 8.9, "efficiency_of_an_ideal_solar_cell_0.5_μm_thick_by_direct_absorption_percent": 21.8}, "ground_state": {"method": "r²SCAN+rVV10", "program": "dft", "energy_above_hull_meV_per_atom": 12, "magnetic_order": "ferromagnetic", "kind_of_order_is_decided_in_this_method": false}, "notes_on_the_results": {"notes": ["Every transition is moved up by 0.73 eV, which makes the least direct gap 1.86 eV, as in HSE06. The band gap in HSE06 is 1.71 eV, and without phonons nothing is absorbed between the two.", "The transition across r²SCAN+rVV10's least direct gap, at the zone-boundary point k = (0, 1, 0), is forbidden or nearly so: its Kane energy 2|p|²/m is under 0.01 eV. The first transition at that point whose mean Kane energy is 1 eV or more lies 0.03 eV higher.", "Some polarisation reaches 1 per μm at 1.88 eV, and at 2.43 eV all of them do, a spread of 0.55 eV. By axis, it is first reached at 1.88 eV along a, 2.43 eV along b and 2.31 eV along c.", "Up to 9 eV, the mean ε₂, smoothed by 0.1 eV, has peaks of 2.0 at 2.2 eV, 7.4 at 5.0 eV and 8.8 at 6.7 eV.", "Light of 589 nm lies above the direct gap, so the index there is the real part of a complex one, which we haven't tested and which can change fast with the wavelength. The mean index doesn't rise from 656 nm to 486, where it is 2.81 and 2.59, so it has no Abbe number.", "The mean indices, the absorption, its onsets and the efficiency are from n and k averaged over the three principal polarisations, whose permittivities are the eigenvalues of the complex tensor. The electronic permittivity is the mean of those eigenvalues in the static limit, and so needn't be the mean index squared. At 589 nm the three polarisations have indices of 2.47, 2.70 and 3.31, and coefficients 4πk/λ of 0.06, 0.05 and 26 per μm. Where the polarisations differ much, a real film or powder can be far from their mean, depending on its grains' size and orientation.", "Sunlight (AM1.5G) offers 22.3 mA/cm² above the band gap of 1.71 eV, of which a film 500 nm thick on a mirror, with no reflection at its front, absorbs 16.9 by direct transitions. With only the radiative loss of a perfect absorber with that gap, a film's efficiency would be 21.8%.", "The remaining notes are on the crystal's structure and ground state.", "The magnetic order is undecided, since the lowest states are too close to rank with confidence.", "The gap depends on the order: in r²SCAN+rVV10 and on the same k-points, another state, with opposed spins and no net moment, has a gap that is 0.07 eV wider.", "A run with spin–orbit coupling can settle in several states, so it was started both afresh and from the saved density of a run without the coupling. The start from the density gives the values with the coupling, since it ended 175 meV per Np atom below the fresh start, which had a gap of 0.41 eV. These starts can't rule out a still lower state. Each run that read the density was on the DFT code, and its time includes a repeat of the run that saved it."]}, "run_times": {"this_property": ["HSE06 single point with band energies (12 atoms, 24 k-points, bands at 4 k-points, spin-polarised): 12 min on 16 vCPUs (Intel Xeon).", "HSE06 single point with band energies (12 atoms, 24 k-points, bands at 4 k-points, spin-polarised): 8.3 min on 32 vCPUs (Intel Xeon).", "PBEsol+U single point, 2 runs (12 atoms, 10 k-points, spin-polarised): 19 s to 3.1 min each on 4 vCPUs (Intel Xeon).", "PBEsol+U search for the lowest filling of the orbitals (12 atoms, 10 k-points, spin-polarised, light settings): 7.1 min on 4 vCPUs (Intel Xeon).", "r²SCAN+rVV10 single point with independent-particle optics, 2 runs (12 atoms, 96 k-points, spin-polarised): 2.5 min (1 k-point for the optics, 45 empty bands) and 14 min (99 empty bands, k·p interpolation between the k-points) on 16 vCPUs (Intel Xeon).", "Together these used 13 vCPU-hours."]}}